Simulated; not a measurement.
{"material": "Fm-3m La(111) on P-3m1 Sb₂Te(0001)", "family": "joints between two conductors", "design": {"substrate": "Sb2Te", "film": "La Fm-3m", "fit": 1}, "method": "One abrupt interface between two stoichiometric slabs in vacuum, at 0 K, with the film strained to the substrate. Each crystal was relaxed beforehand in r²SCAN+rVV10 in VASP. The learned potential PET-MAD ranked its faces and endings, and with D3 chose the arrangement, and but for a ferromagnet set the film's thinning and inner displacements and each slab's far face, which DFT holds as they are. r²SCAN+rVV10 in our DFT code (PAW, 480 eV, dipole correction) relaxed up to 6 Å on each side of the interface, and the same atoms of each slab alone, for up to three pairs of endings. The values are those of the pair with the highest work of separation less what its two cuts cost in the potential.", "check_against_measurements": {"summary": "The works were compared with published values for 30 pairs. The 6 pairs of solid elements, whose values rest on estimated surface energies, were 0.27 J/m² off (root mean square), but the 24 of a metal on a carbide, nitride or boride, mostly measured as liquid drops and then raised by 28% (the median by which the solid metals' calculated surface energies exceed their liquids' measured surface tensions), were 1.3 J/m² too high on average, and their differences hardly beat predicting none (1.15 against 1.26 J/m²). The work functions of 41 faces, nearly all of elements, were 0.31 eV off, and 0.11 eV too low on average. Works between other compounds, and the distance, are unchecked. About a fifth of the library was added after this comparison: most of its magnets, ordered alloys and semimetals, every crystal of over 24 atoms, and those with Pr, Nd or a noble gas.", "properties": {"work of separation": {"bar": "missed, with an error in a change of 1.18 J/m², against a bar of 0.45 and 1.44 for predicting no change", "least_change_taken_as_resolved": "1.45 J/m²"}, "contact potential": {"bar": "missed, with an error in a change of 0.41 eV, against a bar of 0.30 and 0.82 for predicting no change", "least_change_taken_as_resolved": "0.45 eV"}}}, "warnings": ["Nothing tests whether the two crystals would react, or whether this interface could be grown. Other faces, endings or oxygen contents can give very different values."], "caution": "Some of these results are doubtful; see the notes after them.", "substrate": {"formula": "Sb2Te", "space_group": "P-3m1", "lattice_lengths_A": [4.316, 4.316, 17.768], "face": "(0001)", "cells_in_the_ending": 1, "outer_planes_before_relaxing": "Te, Sb at 1.7 Å", "bare_work_function_eV": 4.4}, "film": {"formula": "La", "space_group": "Fm-3m", "lattice_lengths_A": [5.255, 5.255, 5.255], "face": "(111)", "cells_in_the_ending": 1, "outer_planes_before_relaxing": "La, La at 3.0 Å", "bare_work_function_eV": 3.38}, "fit": "4 cells of La(111) on 3 of Sb₂Te(0001), with [1-10] along [1-100], in 48.4 Å² and 43 atoms; the film is strained by +0.6% and +0.6% in the plane and −0.4% along its normal", "values": {"work_of_separation_J_per_m2": 2.07, "shortest_distance_across_A": 3.03, "contact_potential_eV": -1.02}, "standard_errors": {}, "definitions": {"work_of_separation_J_per_m2": "The energy to part the interface into two relaxed slabs, with the film still strained.", "shortest_distance_across_A": "The shortest distance between an atom of the substrate and one of the film.", "contact_potential_eV": "The film's work function less the substrate's, on the bare faces that join."}, "search": ["the learned potential PET-MAD, with D3's dispersion, relaxed 32 placings of 2 pairs of endings, and has a work of separation of 1.94 J/m² for this one", "Sb₂Te ends, before relaxing and in one cell of its face, in Te, Sb at 1.7 Å"], "other_endings": ["in the same DFT with Sb₂Te ending in Sb, Sb at 1.5 Å, which ranks 0.51 J/m² behind: contact potential −0.96 eV and work of separation 1.56 J/m²"], "bonding": "shortest distance across 3.03 Å (La–Te, the film's atom first); contacts within 1.17 times their covalent radii and 0.7 Å of both atoms' shortest: La–Te 20.7 per nm² at 3.03–3.42 Å", "structure": {"cell_A": [[0.0, 7.475, 0.0], [-6.474, -3.738, 0.0], [0.0, 0.0, 40.32]], "symbols": "Sb Sb Sb Sb Te Sb Te Sb Te Sb Sb Sb Sb Te Sb Te Sb Te Sb Sb Sb Sb Te Sb Te Sb Te La La La La La La La La La La La La La La La La", "substrate_atoms": 27, "positions_from_the_learned_potential_A": [[-4.31, 0.0, 6.58], [-4.31, 2.5, 8.1], [-2.16, 1.24, 10.4], [-4.32, 0.0, 11.91], [-4.32, 2.49, 14.46], [-2.16, 1.25, 16.15], [-4.3, -0.05, 18.03], [-4.47, 2.71, 19.94], [-2.4, 1.3, 22.1], [-6.47, -3.73, 6.58], [-6.47, -1.24, 8.1], [-4.32, 4.98, 10.4], [0.0, 0.0, 11.91], [0.0, 2.49, 14.46], [-4.32, -2.49, 16.15], [-6.42, 3.76, 18.03], [-5.06, -2.06, 20.79], [-4.07, 4.87, 23.45], [-2.15, 3.74, 6.58], [-2.15, -1.24, 8.1], [-0.0, 4.98, 10.4], [-2.16, 3.74, 11.91], [-2.16, 6.23, 14.46], [-6.47, 1.25, 16.15], [-2.18, 3.74, 18.24], [-2.42, -1.27, 19.92], [-0.16, 5.19, 22.12], [-3.83, -0.09, 33.74], [-1.66, -0.1, 30.96], [-3.66, 3.43, 28.13], [-4.56, 1.66, 24.52], [-3.83, 3.65, 33.74], [-1.66, 3.64, 30.96], [-3.68, -0.06, 28.1], [-4.91, -2.07, 26.29], [-0.6, 1.78, 33.74], [-4.9, -1.97, 30.96], [-0.44, 5.31, 27.47], [-1.37, 3.28, 24.4], [-0.6, 5.51, 33.74], [-4.9, 1.77, 30.96], [-0.76, 1.62, 28.08], [-1.54, -0.54, 24.53]], "relaxed_positions_A": [[-4.31, 0.0, 6.58], [-4.31, 2.5, 8.1], [-2.16, 1.24, 10.4], [-4.32, 0.0, 11.91], [-4.32, 2.49, 14.46], [-2.16, 1.25, 16.15], [-4.31, -0.02, 18.03], [-4.47, 2.73, 19.96], [-2.44, 1.27, 22.04], [-6.47, -3.73, 6.58], [-6.47, -1.24, 8.1], [-4.32, 4.98, 10.4], [0.0, 0.0, 11.91], [0.0, 2.49, 14.46], [-4.32, -2.49, 16.15], [-6.45, 3.75, 18.02], [-5.04, -2.06, 20.86], [-4.16, 4.9, 23.55], [-2.15, 3.74, 6.58], [-2.15, -1.24, 8.1], [-0.0, 4.98, 10.4], [-2.16, 3.74, 11.91], [-2.16, 6.23, 14.46], [-6.47, 1.25, 16.15], [-2.15, 3.74, 18.25], [-2.42, -1.24, 19.94], [-0.13, 5.27, 22.07], [-3.89, -0.16, 33.89], [-1.72, -0.16, 31.12], [-3.73, 3.28, 28.13], [-4.55, 1.69, 24.56], [-3.89, 3.58, 33.89], [-1.72, 3.58, 31.12], [-3.71, -0.05, 28.16], [-4.9, -2.08, 26.45], [-0.66, 1.71, 33.89], [-4.96, -2.03, 31.12], [-0.5, 5.28, 27.49], [-1.39, 3.33, 24.27], [-0.66, 5.45, 33.89], [-4.96, 1.71, 31.12], [-0.89, 1.61, 27.99], [-1.59, -0.55, 24.55]], "largest_force_eV_per_A": 0.052}, "notes_on_the_results": {"known_limit": "The crystals have begun to react or mix, which the values include, where atoms have lost at least half of their shortest bonds to their own crystal and are bonded to the other: 1 Te of Sb₂Te (from Sb to La). Where a line on other endings gives only their values, their warnings weren't printed. Such an ending may have a field, charge in its bands, next to no gap or rearranged atoms, as about half of those in a test of junctions did.", "warnings": ["The interface has rearranged, moving an atom of Sb in Sb₂Te by 1.8 Å and an atom of La in La by 2.6 Å. The work includes that, and another search could end elsewhere."]}, "run_times": ["structure search with the learned potential PET-MAD and D3 (43 atoms): 100 s on 16 vCPUs (AMD EPYC).", "r²SCAN+rVV10 relaxation of a slab in our DFT code, 2 runs (16 to 43 atoms): 303 to 1,321 s each on 16 vCPUs (AMD EPYC, Intel Xeon).", "r²SCAN+rVV10 single point of a slab in our DFT code, 2 runs (16 to 43 atoms): 59 to 598 s each on 16 vCPUs (AMD EPYC, Intel Xeon).", "r²SCAN+rVV10 relaxation of a slab in our DFT code, 3 runs (27 to 43 atoms): 27 to 503 s each on 16 vCPUs (AMD EPYC, Intel Xeon).", "r²SCAN+rVV10 single point of a slab in our DFT code, 3 runs (27 to 43 atoms): 37 to 101 s each on 16 vCPUs (AMD EPYC, Intel Xeon)."]}